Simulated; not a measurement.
{"formula": "Ba2Sc2Ge2O", "space_group": "I4/mmm", "property": "optical response and colour of a metal", "method": {"name": "r²SCAN+rVV10", "program": "dft", "known_error": "In our tests on 21 metals, its reflectance near 633 nm missed the measured one by 4 percentage points in the median, but by 19 to 28 in copper, TiN and AuAl₂, and in an earlier test by 38 in VN."}, "notes": ["The spectrum is that of independent particles, without local fields or spin–orbit coupling. The free electrons' damping isn't calculated, but taken as 0.1 eV. The transitions between bands are smeared by 0.1 eV, and their lifetimes, which would smooth peaks and dips, are left out.", "A reflectance is a flat surface's at normal incidence, and the colour is that of its mirror reflection in daylight. They and ε are means over polarisations. The film is free-standing and has that mean ε, and the sunlight is AM1.5G. The sphere is far smaller than the wavelength, and a value for a range is a mean over photon energy. The dip is the lowest clear local minimum from 390 to 750 nm, and its place is only rough."], "caution": "Some of these results are doubtful; see the notes after them.", "structure": {"cell": {"a": 4.438, "c": 17.373}, "sites": [["Ba", "4e", 0, 0, 0.1698], ["Sc", "4c", 0, 0.5, 0], ["Ge", "4e", 0, 0, 0.3914], ["O", "2a", 0, 0, 0]], "relaxed_in": "r²SCAN+rVV10", "starting_structure": "a calculated one from the Alexandria database"}, "values": {"unscreened_plasma_energy_of_free_electrons_eV": null, "polarisation_of_plasmon_and_onset": "none, as they are those of the mean ε", "lowest_plasmon_eV": null, "interband_onset_eV": null, "reflectance_percent": {"450 nm": 36, "550 nm": 40, "633 nm": 38, "650 nm": 40}, "permittivity_at_633_nm": {"ε1": 4.9, "ε2": 10}, "dip_in_reflectance": {"wavelength_nm": 600, "reflectance_percent": 35}, "interband_ε2": {"0.5 eV": 17, "0.75 eV": 19, "1 eV": 14, "1.25 eV": 12, "1.5 eV": 13, "2 eV": 9.8, "3 eV": 9.9, "5 eV": 6.7}, "colour_CIELAB": {"L*": 68, "a*": -4, "b*": 2, "C*": 4}, "sunlight_absorbed_by_an_opaque_piece_percent": 59, "daylight_through_a_10_nm_film_percent": 37, "width_of_hyperbolic_range_eV": 0.0, "absorption_of_a_small_sphere_in_water_um2_per_um3": {"400 to 700 nm": 15, "700 to 1350 nm": 5.1}, "mean_interband_ε2_from_800_to_2500_nm": 15}, "ground_state": {"method": "r²SCAN+rVV10", "program": "dft", "energy_above_hull_meV_per_atom": 0, "magnetic_order": "none"}, "notes_on_the_results": {"notes": ["In this method it is a semimetal, whose few free carriers depend on how the Fermi level is smeared. Their plasma energy comes out about 0.2 eV (0.3 across c and 0.1 along c), which is too rough to count as a value, and the plasmon gets none either.", "Up to 8 eV, the mean ε₂ of the transitions between bands has local peaks of 23 at 0.6 eV, 17 at 1.7 eV and 12 at 2.4 eV. It is already over 1 at 0.3 eV, the lowest energy that is looked at, so no onset is given.", "At 633 nm, depending on the polarisation, it reflects 40% across c and 33% along c, a contrast of 7 points.", "Between 0.5 and 5 eV, a small sphere of it in water absorbs with its most prominent peak at 1.97 eV, where its cross-section for each volume is 12 μm² per μm³ and ε is 3.3 + 11i for the polarisation that absorbs most. By 5 eV that cross-section has risen further, to 60. The sphere's plasmon needs ε₁ near −3.5 and a small ε₂.", "From 4.47 eV to 5.44 eV, ε₁ is negative for one polarisation and positive for another, and that is the widest of several such stretches. But to count as hyperbolic it has to be larger in size than ε₂ in both, and no such range is 0.05 eV wide. Within that stretch it comes nearest at 5.24 eV, where ε is 1.4 + 6.0i across c and −2.4 + 6.8i along c.", "The remaining notes are on the crystal's structure and ground state.", "The ground state's bands, in r²SCAN+rVV10, touch or overlap only slightly, and that functional can close a real gap."]}, "run_times": {"this_property": ["r²SCAN+rVV10 single point with independent-particle optics (7 atoms, 400 k-points, 68 empty bands): 18 min on 4 vCPUs (AMD EPYC)."]}}